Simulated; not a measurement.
{"formula": "YIr6Ge3Si", "space_group": "P-6m2", "property": "surface energy and work function", "of": {"face": "(2 0 -2 1)", "terminations": ["IrSi, with 3 Ir at 0.52 Å beneath it as cut", "Ge, with 2 Ge at 0.40 Å beneath it as cut"]}, "method": {"name": "r²SCAN on a slab", "program": "dft", "known_error": "In our r²SCAN tests, work functions were 0.2 eV too low on average and up to 0.7 (37 faces of 16 crystals), and five elements' mean surface energies within 21% of measurement; compounds' are untested."}, "notes": ["The surface stress is rough: in our test on one face of a metal, it went from 0.8 to 1.9 N/m with the mesh and the thickness.", "The cut breaks 14.2 Ir–Ir (2.81 to 2.91 Å), 11.4 Ir–Ge (2.44 to 2.57 Å), 5.7 Ir–Si (2.43 to 2.52 Å), 4.3 Y–Ge (3.07 Å) and 4.3 Y–Ir (3.15 Å) bonds per nm², for the two new faces together.", "The slab's two sides differ, so its energy and stress are their means, and any pair of numbers is in the order of the terminations.", "The slab is bare and stoichiometric. A learned potential (PET-OMat) chose its cut and starting positions, from which r²SCAN relaxed it, with its middle held. A reconstruction may have been missed, and no other thickness was tried.", "The values leave out spin–orbit coupling."], "structure": {"cell": {"a": 7.113, "c": 3.858}, "sites": [["Y", "1a", 0, 0, 0], ["Ir", "3j", 0.5303, 0.4697, 0], ["Ir", "3k", 0.2018, 0.7982, 0.5], ["Ge", "3k", 0.8058, 0.1942, 0.5], ["Si", "1c", "1/3", "2/3", 0]], "relaxed_in": "r²SCAN", "starting_structure": "a guess, made by putting other elements into another crystal's structure, and relaxing or resizing it with learned potentials", "slab": {"atoms": 55, "thickness_A": 12.0, "surface_cell": {"a": 7.11, "b": 10.49, "gamma": 70.2}}}, "values": {"mean_surface_energy_J_per_m2": 1.82, "work_function_eV": [4.89, 4.73], "mean_tensile_surface_stress_averaged_over_directions_N_per_m": 2.7, "outer_atoms_move_out_from_slab_middle_A": [{"Si": -0.17, "Ir": -0.28}, {"Ge": 0.02}]}, "ground_state": {"method": "r²SCAN", "program": "dft", "energy_above_hull_meV_per_atom": 0, "magnetic_order": "none"}, "run_times": {"this_property": ["The learned potential PET-OMat, first guess at the structure, which DFT may not use (11 atoms): 6 s on 4 vCPUs (AMD EPYC).", "The learned potential PET-OMat, screening and relaxations of candidate slabs, 3 runs (at most 112 atoms): from 31 s (1 face) to 3.8 min (10 faces) on 16 vCPUs, summing to 5.2 min.", "r²SCAN relaxation in a fixed cell, 4 runs (cell with vacuum): from 18 s (33 atoms, 36 k-points, 6 steps) to 1.7 min (44 atoms, 30 k-points, 6 steps) on 16 vCPUs, summing to 4.3 min.", "r²SCAN single point, 6 runs: from 15 s (33 atoms, 64 k-points, cell with vacuum) to 91 s (44 atoms, 56 k-points, cell with vacuum) on 16 vCPUs, summing to 5.6 min.", "r²SCAN single point, 2 runs (11 atoms): 17 s (1,088 k-points) and 76 s (1,232 k-points) on 4 vCPUs (AMD EPYC).", "Together these used 4.1 vCPU-hours.", "These runs were for 4 cuts of its faces together."]}}